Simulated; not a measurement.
{"formula": "Ba3Sr6Pt", "space_group": "R-3m", "property": "orbital make-up of the electronic states", "method": {"name": "r²SCAN, with Löwdin's projections of the states", "program": "our DFT code", "known_error": "In our tests on 61 crystals, our DFT code and VASP agreed within 0.05 eV on a centre and 1 point on a share nine times in ten, but another choice of orbitals often changes a share by 10 to 60% of itself, and typically moves a centre by 0.1 eV, or by 0.3 for an early metal's d and 0.7 for a metal's p."}, "notes": ["Our DFT code projects the states on free atoms' orbitals, made orthogonal by Löwdin's method, and our own script averages over energy, so counts and shares are approximate.", "A shell's centre is the mean energy of the middle 80% of its filled states, over all its element's atoms, and its marks are the means around their 10% and 90% points. Its count includes its share of the bonds, so a formally empty shell has one too.", "Energies are from the Fermi level, and states are counted down to −12 eV, or −17 for Ba 5p. A shell may have gaps between its marks, so its centre is a mean and needn't be a level. Weight in a distant band can pull a mark far out, and the centre too.", "Densities of states are of both spins, and are converged to about 5%, except beside narrow peaks and in dips. Those at the Fermi level are averaged over about 0.1 eV, so beside a steep edge they take in its tail.", "The rest of the states lies in shells that aren't named, such as most elements' outer s, or in no orbital, as between the atoms. Most metals' empty p shells aren't projected on, so their neighbours' counts and shares take in part of that weight.", "The empty d shells of Ba and Sr are projected on for the shares, and not for the counts.", "The d shells of Ba and Sr are wide enough to take in part of the neighbours' states, so their weight at the Fermi level can be too high.", "These states are calculated without spin–orbit coupling, which would split Ba 5p and Pt 5d.", "The remaining notes are on the crystal's structure and ground state.", "r²SCAN can give a metal moments that are too large, or that the real one lacks, and can choose the wrong order."], "structure": {"cell": {"a": 13.212, "c": 21.824}, "sites": [["Ba", "18h", 0.1126, 0.8874, 0.2479], ["Sr", "18h", 0.1057, 0.8943, 0.5806], ["Sr", "18h", 0.1075, 0.8925, 0.9217], ["Pt", "3a", 0, 0, 0], ["Pt", "3b", 0, 0, 0.5]], "relaxed_in": "r²SCAN", "starting_structure": "a calculated one from the Alexandria database"}, "values": {"filled_shells": {"Ba 5p": {"electrons_per_atom": 6.0, "centre_eV": -14.77, "lower_mark_eV": -14.9, "upper_mark_eV": -14.7}, "Pt 5d": {"electrons_per_atom": 9.6, "centre_eV": -3.07, "lower_mark_eV": -3.1, "upper_mark_eV": -3.0}}, "states_at_the_fermi_level_per_eV_per_atom": 0.71, "mean_states_per_eV_per_atom_in_ranges_from_the_fermi_level": {"−1.5 to 0 eV": 0.8, "−0.3 to 0 eV": 0.79, "0 to 0.3 eV": 0.9, "0 to 1.5 eV": 1.45}, "shares_at_the_fermi_level_percent": {"Sr 4d": 40, "Ba 5d": 39, "Pt 5d": 1, "the rest": 20}, "states_at_the_fermi_level_per_eV_per_atom_of_its_element": {"Ba 5d": 0.93, "Sr 4d": 0.48, "Pt 5d": 0.049}}, "ground_state": {"method": "r²SCAN", "program": "our DFT code", "energy_above_hull_meV_per_atom": 2, "magnetic_order": "ferromagnetic"}, "notes_on_the_results": {"notes": ["Within 1.5 eV of the Fermi level the density of states, per eV and atom and averaged over about 0.1 eV, is highest (1.93) at +1.45 eV. Within 1.5 eV of the Fermi level it is lowest (0.50) at −1.35 eV."]}, "run_times": {"this_property": ["Our DFT code, r²SCAN single point with density of states, 4 runs (20 atoms, 4×4×4 k-mesh, 7×7×7 k-mesh for the density of states, spin-polarised): 13 to 43 min each on 16 vCPUs (AMD EPYC), summing to 1.9 h.", "Our DFT code, r²SCAN single point with density of states, 2 runs (20 atoms, 6×6×6 k-mesh, 7×7×7 k-mesh for the density of states, spin-polarised): 14 to 18 min each on 32 vCPUs (AMD EPYC).", "Our DFT code, r²SCAN single point with density of states, with its SCF unconverged, 2 runs (20 atoms, 6×6×6 k-mesh, 7×7×7 k-mesh for the density of states, spin-polarised): 7.3 to 13 min each on 16 vCPUs (AMD EPYC).", "Together these used 53 vCPU-hours.", "Of these, the runs added for the analysis of the shells (methods run: r²SCAN) used 28 vCPU-hours.", "Of these, the runs added for the analysis of the Fermi level (methods run: r²SCAN) used 25 vCPU-hours.", "A calculation may also rest on runs that weren't added for it."]}}